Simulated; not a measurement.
{"formula": "ScInS3", "space_group": "Cmc2_1", "property": "refractive index and optical absorption", "method": {"name": "r²SCAN+rVV10 by independent particles, moved to HSE06's gap, without excitons, local fields, phonons or spin–orbit coupling", "program": "dft", "known_error": "In our tests on 54 crystals with direct gaps over 1.2 eV, it missed the refractive index measured below the gap by 3% on average, while Abbe numbers were about a quarter too high, and absorption near the edge was often only half the measured."}, "notes": ["Local fields would lower the index and the absorption most for light polarised perpendicular to its layers. In our tests on four layered semiconductors, that index less the one within the layers was 0.2 to 0.6 too high, so a large birefringence may be half the real one, and a small one many times too small or of the wrong sign.", "The onsets share the error of HSE06's gap. In our tests on 150 semiconductors to which it gave 1 to 4 eV, HSE06 missed the measured gap by 0.3 eV on average, and was up to about 1 eV too narrow in ionic ones.", "The remaining notes are on the crystal's structure and ground state.", "The gap in r²SCAN+rVV10 is typically 20 to 30% too narrow, by our tests."], "structure": {"cell": {"a": 3.87, "b": 19.01, "c": 6.332}, "sites": [["Sc", "4a", 0, 0.1698, 0], ["In", "4a", 0, 0.3896, 0.0615], ["S", "4a", 0, 0.0602, 0.7466], ["S", "4a", 0, 0.2738, 0.267], ["S", "4a", 0, 0.3923, 0.682]], "relaxed_in": "r²SCAN+rVV10", "starting_structure": "a calculated one from the Alexandria database"}, "values": {"refractive_index_at_long_wavelengths": 2.47, "electronic_permittivity": 6.1, "refractive_index_at_589_nm": 2.64, "refractive_index_at_589_nm_by_polarisation": {"along a": 2.66, "along b": 2.51, "along c": 2.75}, "birefringence_at_long_wavelengths": 0.195, "birefringence_at_589_nm": 0.244, "abbe_number": 10, "onset_of_direct_absorption_at_1_per_μm_eV": 2.99, "onset_above_band_gap_eV": 0.32, "onset_of_direct_absorption_at_10_per_μm_eV": 3.53, "direct_absorption_at_589_nm_per_μm": 0, "efficiency_of_an_ideal_solar_cell_0.5_μm_thick_by_direct_absorption_percent": 4.8}, "ground_state": {"method": "r²SCAN+rVV10", "program": "dft", "energy_above_hull_meV_per_atom": 52, "magnetic_order": "none"}, "notes_on_the_results": {"notes": ["Every transition is moved up by 0.71 eV, which makes the least direct gap 2.78 eV, as in HSE06. The band gap in HSE06 is 2.67 eV, and without phonons nothing is absorbed between the two.", "The transition across r²SCAN+rVV10's least direct gap, at Γ, is weak: its Kane energy 2|p|²/m is 0.40 eV, as a mean over polarisations (0.00 along a, 1.2 along b and 0.00 along c). That is summed over the 2 transitions within about 0.03 eV of the lowest. The first transition at that point whose mean Kane energy is 1 eV or more lies 0.49 eV higher.", "Some polarisation reaches 1 per μm at 2.83 eV, and at 3.15 eV all of them do, a spread of 0.32 eV. By axis, it is first reached at 3.15 eV along a, 2.83 eV along b and 2.98 eV along c.", "Up to 10 eV, the mean ε₂, smoothed, has peaks of 8.3 at 4.4 eV and 8.2 at 6.0 eV.", "Sunlight (AM1.5G) offers 4.3 mA/cm² above the band gap of 2.67 eV, of which a film 500 nm thick on a mirror, with no reflection at its front, absorbs 2.2. With only the radiative loss of a perfect absorber with that gap, a film's efficiency would be 4.8%."]}, "run_times": {"this_property": ["HSE06 single point with band energies (10 atoms, 36 k-points, bands at 1 k-point): 30 s on 16 vCPUs (AMD EPYC).", "r²SCAN+rVV10 single point with independent-particle optics, 2 runs (10 atoms, 80 k-points): 16 s (1 k-point for the optics, 28 empty bands) and 2.4 min (54 empty bands) on 4 vCPUs (AMD EPYC).", "Together these used 19 vCPU-minutes."]}}